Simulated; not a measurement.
{"formula": "Zn2SnO4", "space_group": "Cmmm", "property": "point defect", "of": {"defect": "interstitial H"}, "method": {"name": "HSE06 supercell at one k-point, with the atoms held where r²SCAN left them after a search in PBEsol, and corrected for its size", "program": "VASP 6.6.1, with our DFT code for the band gap and the permittivities, and pydefect 0.10.1 for the correction", "known_error": "Hydrogen's levels were 0.09 eV from measured ones on average in eight semiconductors."}, "notes": ["Charges from +1 to −1 were calculated, in a supercell of 63 atoms whose images lie 9.5 Å apart. There, at one mean-value k-point, away from Γ, VASP relaxed twelve defect structures with PBEsol, and then, with r²SCAN, the best at each charge that the defect held. A relaxation stops, often at its first step in the second functional, once it is predicted to gain under 4 meV more in the first or 8 meV in the second, and that gain is counted. One that runs out of steps may have up to 50 meV left. The size correction (after Kumagai and Oba) uses a static permittivity of 9 to 41 by axis.", "Only its likeliest places were calculated, so a lower one may have been missed. Only the nearest neighbours are listed, so longer bonds may be left out.", "The remaining notes are on the crystal's structure and ground state.", "The gap of an oxide of Zn, Cd, In or tetravalent Sn in r²SCAN is often half the real one."], "caution": "Some of these results are doubtful; see the notes after them.", "values": {"host_band_gap_eV": 2.48, "stable_charges": [1, 0], "transition_levels": [{"charges": "+1/0", "above_valence_band_eV": 2.47, "below_conduction_band_eV": 0.01, "kind": "shallow donor"}]}, "structure": {"cell": {"a": 5.701, "b": 8.912, "c": 3.222}, "sites": [["Zn", "4i", 0, 0.163, 0], ["Sn", "2c", 0.5, 0, 0.5], ["O", "4g", 0.2533, 0, 0], ["O", "4j", 0, 0.2759, 0.5]], "relaxed_in": "r²SCAN", "starting_structure": "a guess, made by putting other elements into another crystal's structure, and relaxing or resizing it with learned potentials"}, "ground_state": {"method": "r²SCAN", "program": "our DFT code", "energy_above_hull_meV_per_atom": 51, "magnetic_order": "none"}, "notes_on_the_results": {"notes": ["VASP then ran HSE06 on two of the defect's structures and on the perfect cell, with the atoms held. Those are the states that were stable in r²SCAN or might become so, and the hybrid hasn't tested any other charge. The valence-band top is the perfect cell's highest level, moved by r²SCAN's step from its k-point to the true top, and the gap of 2.5 eV is HSE06's by our DFT code. These values leave out spin–orbit coupling, which hardly changes the ground state's gap.", "As the Fermi level rises through the gap, the defect's charge goes from +1 to 0. (+1/0) is shallow: no deeper state of its electron was found, and a hydrogen-like model with a calculated band mass of 0.21 free-electron masses binds it by roughly 0.012 eV. No negative state was found to be stable in the gap.", "Counting from the valence-band top, the study from r²SCAN's energies, in the same gap, has (+1/0) shallow, about 0.012 eV from the conduction-band bottom by a hydrogen-like model.", "At a charge of +1, it has 2 O at 1.21 Å.", "In HSE06 some of the charge is in a band at a charge of 0, so that state is left out.", "At a charge of +1 at least one starting structure didn't settle, or rearranged the whole cell, and is left out.", "These further numbers aren't settled. A state at a charge of 0 isn't counted, since some of the charge is in a band. If it is counted, then by HSE06's own states, at +1 and 0, (+1/0) lies 0.62 eV inside the conduction band. The energy of so spread an electron depends on the cell. At its one k-point, the perfect crystal's lowest empty level lies 0.96 eV above the conduction-band bottom, and the electron gains up to 0.18 eV by exchange with itself.", "A shallow level's depth isn't the hybrid's own, since the model takes its mass and permittivity from the study in r²SCAN. HSE06 often makes so wide a gap too narrow, by a few tenths of an eV or, in the widest, by over 2 eV, so levels may lie further from one edge or both than is given, and one just inside the true gap may be missed.", "The remaining notes are on the crystal's structure and ground state.", "Another structure of this formula, one from the Materials Project in space group Imma, lies 32 meV per atom below the crystal."]}, "run_times": {"this_property": ["Our DFT code, r²SCAN single point (7 atoms, 120 k-points): 4 s on 4 vCPUs (AMD EPYC).", "Our DFT code, HSE06 single point with band energies (7 atoms, 225 k-points, bands at 3 k-points): 39 s on 16 vCPUs (AMD EPYC).", "Our DFT code, r²SCAN single point with band energies (7 atoms, 250 k-points, bands at 4 k-points): 6 s on 4 vCPUs (AMD EPYC).", "Our DFT code, r²SCAN DFPT Γ-point phonons, permittivity and Born charges with their ground state (7 atoms, 288 k-points, further k-points of its own for the field's response): 37 s on 16 vCPUs (AMD EPYC).", "pydefect, finite-size charge corrections, 13 runs: 2 to 3 s each on 4 vCPUs (AMD EPYC), summing to 30 s.", "Its runs, timed or not, include those on the perfect crystal, and the semilocal search for the defect's structures."]}}